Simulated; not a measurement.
{"formula": "Hf2Zr", "space_group": "Cmcm", "property": "optical response and colour of a metal", "method": {"name": "r²SCAN", "program": "dft", "known_error": "In our tests on 21 metals, its reflectance near 633 nm missed the measured one by 4 percentage points in the median, but by 19 to 28 in copper, TiN and AuAl₂, and in an earlier test by 38 in VN."}, "notes": ["The spectrum is that of independent particles, without local fields or spin–orbit coupling. The free electrons' damping isn't calculated, but taken as 0.1 eV. The transitions between bands are smeared by 0.1 eV, and their lifetimes, which would smooth peaks and dips, are left out.", "A reflectance is a flat surface's at normal incidence, and the colour is that of its mirror reflection in daylight. They and ε are means over polarisations. The film is free-standing and has that mean ε, and the sunlight is AM1.5G. The sphere is far smaller than the wavelength, and a value for a range is a mean over photon energy. The dip is the lowest clear local minimum from 390 to 750 nm, and its place is only rough.", "The lowest plasmon is taken as the first energy at which ε₁ rises through zero with an ε₂ under 2, or under 5 if that zero is sharp. The strongest peak of energy loss can lie far higher. Over 8 eV ε₁ often grazes zero, so the plasmon can be many eV wide, and another zero could have counted. Its energy hasn't been tested against measurement."], "structure": {"cell": {"a": 3.216, "b": 16.716, "c": 5.074}, "sites": [["Hf", "4c", 0, 0.1131, 0.25], ["Hf", "4c", 0, 0.7762, 0.25], ["Zr", "4c", 0, 0.4438, 0.25]], "relaxed_in": "r²SCAN", "starting_structure": "a calculated one from the Alexandria database"}, "values": {"unscreened_plasma_energy_of_free_electrons_eV": 3.83, "least_unscreened_plasma_energy_over_polarisations_eV": 3.21, "polarisation_of_plasmon_and_onset": "along c", "lowest_plasmon_eV": 16.74, "interband_onset_eV": null, "reflectance_percent": {"450 nm": 58, "550 nm": 60, "633 nm": 57, "650 nm": 56}, "permittivity_at_633_nm": {"ε1": 1.7, "ε2": 29}, "dip_in_reflectance": {"wavelength_nm": 670, "reflectance_percent": 56}, "interband_ε2": {"0.5 eV": 21, "0.75 eV": 41, "1 eV": 44, "1.25 eV": 31, "1.5 eV": 29, "2 eV": 28, "3 eV": 18, "5 eV": 6.8}, "colour_CIELAB": {"L*": 82, "a*": -3, "b*": 1, "C*": 3}, "sunlight_absorbed_by_an_opaque_piece_percent": 41, "daylight_through_a_10_nm_film_percent": 16, "width_of_hyperbolic_range_eV": 0.0, "absorption_of_a_small_sphere_in_water_um2_per_um3": {"400 to 700 nm": 11, "700 to 1350 nm": 4.1}, "mean_interband_ε2_from_800_to_2500_nm": 35}, "ground_state": {"method": "r²SCAN", "program": "dft", "energy_above_hull_meV_per_atom": 19, "magnetic_order": "none"}, "notes_on_the_results": {"notes": ["The free electrons' plasma energy is 3.83 eV (3.9 along a, 3.2 along b and 4.3 along c). The plasmon is given for light polarised along c, where the crystal conducts best. That polarisation's ε₁ first rises through zero at 0.46 eV, but with an ε₂ of 35 that is too damped to count as a plasmon. The lowest zero that is sharp, or has little loss, is the plasmon at 16.74 eV.", "Up to 8 eV, the mean ε₂ of the transitions between bands has a local peak of 49 at 0.9 eV. For light polarised along c, the ε₂ of the transitions between bands is already over 1 at 0.3 eV, the lowest energy that is looked at, so no onset is given. A clear window, in which it stays under 1 just above the plasmon, is looked for only where the plasmon lies under 5 eV.", "At 633 nm, by axis, ε is 7.2 + 21i along a, 7.9 + 22i along b and −10 + 45i along c. Depending on the polarisation, it reflects 51% along a, 51% along b and 69% along c, a contrast of 19 points by the unrounded values.", "The absorption of a small sphere of it in water has no strong, clear peak between 0.5 and 5 eV, but rises to 76 μm² per μm³ by 5 eV. The sphere's plasmon needs ε₁ near −3.5 and a small ε₂.", "From 1.88 eV to 2.48 eV, ε₁ is negative for one polarisation and positive for another, and that is the widest of several such stretches. But to count as hyperbolic it has to be larger in size than ε₂ in both, and no such range is 0.05 eV wide. Within that stretch it comes nearest at 2.04 eV, where ε is 8.2 + 22i along a, 8.6 + 23i along b and −16 + 38i along c."]}, "run_times": {"this_property": ["r²SCAN single point with independent-particle optics (6 atoms, 450 k-points, 225-point k-mesh for the optics, 135 bands, k·p interpolation between the k-points): 90 s on 4 vCPUs (AMD EPYC)."]}}